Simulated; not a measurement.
{"formula": "Au2InAl3", "space_group": "P-4m2", "property": "Bader charges", "method": {"name": "r²SCAN, with Bader's analysis of the density", "program": "our DFT code", "known_error": "In our tests on over 100 crystals, our DFT code's and VASP's mean charges of an element differed by 0.01 e in the median, and by about 0.3 e at most, in perchlorates, where our DFT code's match a calculation with all the electrons."}, "notes": ["Sites are numbered by element in the order of the structure's list, and are given only where an element's atoms differ by 0.05 e or more.", "A Bader charge is not an oxidation state: in a salt it's usually smaller, and in an alloy it also counts how the atoms share the space.", "Our own script averages the atoms' charges, and gives any maximum of the density on a bond between two like atoms of a non-metal or metalloid to those atoms.", "Electrons between the atoms, as in an electride, count as an atom's unless the density has a maximum there.", "The values leave out spin–orbit coupling."], "values": {"mean_charges_e": {"Au": -2.88, "In": 0.5, "Al": 1.75}, "charges_of_unlike_sites_e": {"Al1": 1.49, "Al2": 1.88, "Al3": 1.88}, "mean_basin_volumes_Å3": {"Au": 34.6, "In": 20.1, "Al": 9.0}}, "structure": {"cell": {"a": 4.343, "c": 6.176}, "sites": [["Au", "2g", 0, 0.5, 0.2701], ["In", "1a", 0, 0, 0], ["Al", "1b", 0.5, 0.5, 0], ["Al", "1c", 0.5, 0.5, 0.5], ["Al", "1d", 0, 0, 0.5]], "relaxed_in": "r²SCAN", "starting_structure": "a calculated one from the Open Quantum Materials Database"}, "ground_state": {"method": "r²SCAN", "program": "our DFT code", "energy_above_hull_meV_per_atom": 49, "magnetic_order": "none"}, "run_times": {"this_property": ["Our DFT code, r²SCAN single point with Bader charges (6 atoms, 720 k-points): 16 s on 4 vCPUs (AMD EPYC)."]}}